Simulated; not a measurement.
{"formula": "Mn5Ir", "space_group": "C2/m", "property": "electric field gradients and quadrupole couplings", "method": {"name": "r²SCAN", "program": "dft", "known_error": "In our tests on 74 crystals, none a known magnet or with a U, 83 quadrupole couplings lay typically 10% from the measured ones, but small ones can be far off, and in four salts with nearly degenerate d orbitals Fe's Mössbauer splittings were mostly 1.6 to 3 times too large."}, "notes": ["Spin–orbit coupling is left out, which can move the gradients at and beside Ir. In our tests it moved some heavy elements' by next to nothing, and Bi's in Bi₂Se₃ by over half.", "The gradients are those of the magnetic state, whose order, uneven filling of the orbitals or slight distortion can give a site a gradient or an asymmetry that the structure's symmetry forbids.", "The remaining notes are on the crystal's structure and ground state.", "r²SCAN can give a metal moments that are too large, or that the real one lacks, and can choose the wrong order.", "r²SCAN's large moments on Mn made several metals' volumes over 5% too large in our tests."], "caution": "Some of these results are doubtful; see the notes after them.", "structure": {"cell": {"a": 8.728, "b": 3.714, "c": 5.528, "beta": 108.11}, "sites": [["Mn", "2a", 0, 0, 0], ["Mn", "4i", 0.3271, 0, 0.6621], ["Mn", "4i", 0.3407, 0, 0.1727], ["Ir", "2c", 0, 0, 0.5]], "relaxed_in": "r²SCAN", "starting_structure": "a calculated one from the Alexandria database"}, "values": {"sites": null}, "ground_state": {"method": "r²SCAN", "program": "dft", "energy_above_hull_meV_per_atom": 15, "magnetic_order": "antiferromagnetic"}, "notes_on_the_results": {"notes": ["The gradients are for atoms at rest. Vzz is the tensor's principal value of largest size, in 10²¹ V/m², and η its asymmetry. C_Q is the size of eQVzz/h, for ¹⁹¹Ir, which has spin 3/2 and Q = +816 mb (Stone, IAEA, INDC(NDS)-0833, 2021). A site's number counts its element's sites in the structure's order. None is given as a value, since a gradient at Ir didn't settle.", "The gradient at Ir didn't settle, since its Vzz of about +0.33 changes by 0.11 on a coarser mesh of k-points.", "Vzz at other sites: Mn1 +2.39, Mn2 +1.71, Mn3 +2.49.", "At another element's site that isn't called unsure, a coarser mesh of k-points may change the gradient by up to a quarter, or by 0.04 × 10²¹ V/m² where it is small.", "The remaining notes are on the crystal's structure and ground state.", "The crystal's relaxation moved far from the starting structure.", "The crystal's relaxation began in space group Cm with 6 atoms in the primitive cell, and ended within 0.03 Å of the higher symmetry of space group C2/m.", "A non-collinear magnetic order, of which none was calculated, is likely to be lower."]}, "run_times": {"this_property": ["r²SCAN single point with electric field gradients, 2 runs (12 atoms, spin-polarised, 800 eV cutoff): 3.7 min (486 k-points) and 4.2 min (1,056 k-points) on 16 vCPUs (Intel Xeon)."]}}